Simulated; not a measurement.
{"material": "amorphous SiO₂/largely crystalline HfO₂ with an oxide layer of Pm", "family": "dipole layers between amorphous silica and largely crystalline hafnia", "design": {"dopant": "Pm", "codopant": null, "share": 50}, "added_cations_1e14_per_cm2": {"Pm": 7.26}, "method": "Learned potentials made this structure. NEP89 quenched the two films, and PET-MAD relaxed them, and then, with every mass set to 25 u, melted the middle of the stack at 5000 K, held it at 3200 K for 4.5 ps, cooled it to 1400 K in 9 ps and then to 100 K, and relaxed it. r²SCAN in our DFT code at 500 eV (PAW, Γ point, dipole correction) then relaxed it for up to 12 steps, towards 0.12 eV/Å. Atoms tagged 0 stayed where the potentials put them, and those tagged 2 moved as one body. The undoped stacks' and crystalline oxides' values were calculated beforehand in our DFT code, with the same PAW files. A threshold shift is the vacuum step of a blank, which is the same stack with a layer of HfO₂, less this stack's. The learned potential is poor for open 4f shells, so it melted La in place of Pm, and only the DFT relaxation tells the two apart. There Pm is trivalent, with its 4f electrons held in the core, so their levels are left out of the gap.", "check_against_measurements": "This method missed its check: for six elements, differences between mean shifts were 0.32 V off, where 0.25 was allowed and predicting no change gives 0.44. That supports a large change's direction, and not its size. The other quantities are unchecked. No measured shift was compared for Pm.", "limits": "There is no silicon channel, gate metal or fixed charge, and the layer was put at the interface by hand. The potentials have no explicit long-range electrostatics. PET-MAD's energies favour large dipoles more than r²SCAN's do, so it probably exaggerates differences between layers. The slab's free faces can set its gap. The melt's height is fixed by an assumed volume for each oxide, which the added thickness mostly repeats.", "note": "This is one small glass. Its step scatters from glass to glass by 0.6 to 1.2 V, depending on the layer, so only the mean of many is a prediction. A state's shares are as our DFT code divides it among the atoms, and another division would give other shares.", "caution": "Some of these results are doubtful; see the notes after them.", "zero_of_the_shifts": "The blank only adds HfO₂ to HfO₂, which should shift nothing, yet its vacuum step lies 0.26 ± 0.05 V from that of the stack with no layer, for an unknown cause. So the zero of these shifts is unsure by about that much, and those from the blank were mostly more negative than the measured ones.", "threshold_shift_of_all_cells_V": {"mean": -0.532, "standard_error": 0.08, "cells": 127, "mean_from_the_stack_with_no_layer": -0.267}, "r2SCAN": {"vacuum_step_hafnia_less_silica_eV": -1.434, "slab_gap_eV": 4.339, "highest_filled_state_shares": {"O": 0.96, "Si": 0.02, "Hf": 0.01, "Pm": 0.02}, "lowest_empty_state_shares": {"O": 0.39, "Si": 0.0, "Hf": 0.6, "Pm": 0.01}, "threshold_shift_V": 0.012, "largest_force_left_eV_per_angstrom": 0.762, "dopants": {"Pm": {"effective_coordination_number": 5.14, "oxygen_bond_angstrom": 2.358, "share_of_its_oxygens_on_Si": 0.41, "share_of_its_oxygens_on_Hf": 0.59}}, "Si_O_Si_bridges": 42, "oxygens_on_one_Si": 12, "O_O_bonds": 0}, "structure_from_the_learned_potentials": {"cell_angstrom": [10.5, 10.5, 29.0], "elements": "O O Si O O O O O O Si Si O Si Si Si O O O Si O O O Si O O O Si Si O O Si O O O Si O Si O O Si O O O O O Si O Si O Si Si O O Si Si Si O O O O O Si O O O O Si Si O O O O Hf Hf O Hf O O Hf O Hf O O Hf Hf O Hf O Hf O O O O O O Hf O O O O O Hf O Hf O O Hf Hf O O Hf O O O O O O O O O Hf O O O O Hf O O Hf Hf Hf O O Hf O Hf Hf O O O O O Hf O O O O Pm O Pm O Pm O Pm O Pm O O O Pm O Pm O Pm", "tags": "10000100011111010100010000011110100100011101110110011100100100010010101011121212111122212122221111112211112121212221212212112212111122222222112211111111111111111111", "positions_angstrom": [[5.233, 4.577, 9.969], [2.27, 1.735, 8.218], [4.449, 5.534, 6.02], [8.019, 7.15, 5.028], [8.524, 3.012, 6.252], [0.571, 4.235, 10.256], [5.318, 6.712, 5.28], [0.569, 9.319, 8.468], [6.514, 10.289, 7.518], [2.837, 0.746, 9.429], [3.676, 6.89, 14.802], [5.888, 8.576, 9.601], [4.301, 1.666, 14.662], [0.34, 0.72, 11.35], [6.81, 8.898, 8.335], [7.519, 8.341, 11.863], [5.598, 1.404, 5.655], [8.324, 9.073, 8.959], [6.651, 0.181, 5.92], [6.735, 7.722, 7.226], [9.37, 0.597, 7.671], [6.429, 1.859, 11.39], [8.494, 4.187, 7.365], [1.124, 5.967, 8.143], [9.398, 8.479, 6.719], [2.342, 7.92, 6.997], [1.857, 1.486, 6.63], [9.782, 3.28, 9.963], [4.182, 1.192, 10.246], [2.737, 6.979, 13.423], [7.27, 3.202, 11.901], [7.057, 4.287, 8.065], [3.68, 4.955, 12.045], [2.818, 5.676, 5.926], [5.484, 4.293, 8.41], [1.037, 5.155, 12.918], [4.62, 2.615, 6.153], [8.17, 0.663, 5.483], [8.886, 5.684, 6.949], [6.06, 8.394, 11.205], [0.41, 4.043, 16.032], [8.682, 0.989, 18.121], [1.88, 10.378, 6.398], [4.496, 5.482, 14.87], [10.018, 1.722, 10.305], [0.75, 5.823, 9.761], [4.791, 5.529, 7.616], [2.334, 5.855, 12.292], [5.487, 9.868, 11.781], [1.972, 9.331, 7.632], [1.638, 6.504, 6.677], [8.421, 3.667, 10.839], [10.055, 9.81, 11.562], [5.115, 5.307, 11.408], [9.27, 1.555, 6.348], [6.573, 7.714, 5.606], [9.902, 6.563, 10.218], [0.367, 1.914, 6.071], [4.869, 4.063, 5.42], [7.935, 2.752, 13.294], [4.868, 2.918, 7.754], [9.285, 6.987, 6.066], [3.149, 9.836, 8.624], [6.281, 4.488, 12.261], [9.59, 3.572, 8.393], [6.321, 9.27, 5.133], [5.042, 0.952, 11.601], [9.541, 9.507, 7.975], [1.795, 0.555, 10.65], [3.066, 2.214, 5.833], [1.932, 6.411, 10.787], [0.346, 6.641, 5.675], [4.894, 4.402, 19.79], [8.366, 4.653, 19.852], [4.71, 8.44, 17.972], [3.177, 0.731, 22.435], [6.671, 0.56, 20.289], [8.427, 9.822, 21.956], [5.006, 9.74, 19.796], [6.676, 7.418, 23.97], [9.988, 2.695, 17.282], [8.914, 8.828, 18.143], [8.255, 3.347, 16.435], [5.501, 9.095, 16.224], [10.176, 5.978, 22.446], [3.173, 4.604, 23.92], [8.43, 3.314, 23.543], [0.192, 8.84, 16.123], [4.928, 8.565, 23.54], [6.593, 5.839, 20.323], [1.428, 7.094, 22.154], [4.925, 1.849, 22.149], [4.927, 7.097, 22.152], [3.175, 9.855, 23.903], [6.713, 3.456, 19.45], [8.381, 10.103, 19.665], [10.226, 5.673, 20.332], [2.772, 6.902, 16.197], [8.678, 9.528, 14.495], [3.124, 3.253, 20.19], [10.175, 7.417, 23.969], [3.177, 5.978, 22.446], [3.159, 0.512, 20.36], [1.321, 4.358, 19.785], [6.743, 8.631, 19.636], [4.883, 5.86, 18.325], [6.676, 5.981, 22.443], [3.151, 1.796, 18.769], [10.181, 2.164, 23.963], [2.794, 2.191, 15.052], [8.427, 8.568, 23.541], [10.324, 1.104, 16.03], [8.432, 4.573, 21.963], [1.431, 1.848, 22.144], [1.422, 9.82, 21.956], [1.545, 2.859, 18.121], [6.679, 9.86, 23.912], [1.734, 5.513, 18.197], [4.932, 9.821, 21.957], [10.182, 4.606, 23.921], [1.564, 9.679, 19.819], [3.177, 2.161, 23.97], [3.338, 8.514, 20.071], [6.978, 10.399, 16.376], [4.922, 4.57, 21.964], [4.926, 3.314, 23.544], [9.87, 3.44, 19.206], [6.677, 4.607, 23.914], [3.122, 7.066, 18.645], [6.59, 7.024, 18.439], [9.02, 10.034, 16.435], [3.156, 5.793, 20.28], [8.425, 7.097, 22.152], [10.179, 0.729, 22.436], [6.677, 2.167, 23.966], [1.427, 8.564, 23.541], [6.677, 0.732, 22.438], [3.179, 7.414, 23.972], [10.176, 9.858, 23.911], [8.428, 1.848, 22.15], [4.773, 0.575, 18.308], [8.256, 5.889, 18.264], [1.43, 3.313, 23.542], [1.427, 4.569, 21.961], [10.256, 0.103, 20.274], [4.384, 3.254, 17.979], [1.268, 8.039, 18.73], [10.312, 6.943, 17.376], [4.408, 1.411, 13.014], [9.523, 7.229, 12.312], [8.703, 5.555, 13.778], [6.488, 2.021, 17.491], [6.732, 7.48, 16.494], [6.864, 4.772, 14.877], [5.349, 6.922, 11.487], [10.22, 3.566, 13.874], [4.624, 8.181, 14.704], [0.206, 1.459, 12.791], [1.942, 0.191, 18.084], [1.83, 10.377, 15.793], [4.324, 0.213, 15.434], [8.233, 0.14, 12.791], [5.45, 2.675, 15.205], [2.822, 4.272, 16.326]]}, "structure_after_r2SCAN": {"cell_angstrom": [10.5, 10.5, 29.0], "elements": "O O Si O O O O O O Si Si O Si Si Si O O O Si O O O Si O O O Si Si O O Si O O O Si O Si O O Si O O O O O Si O Si O Si Si O O Si Si Si O O O O O Si O O O O Si Si O O O O Hf Hf O Hf O O Hf O Hf O O Hf Hf O Hf O Hf O O O O O O Hf O O O O O Hf O Hf O O Hf Hf O O Hf O O O O O O O O O Hf O O O O Hf O O Hf Hf Hf O O Hf O Hf Hf O O O O O Hf O O O O Pm O Pm O Pm O Pm O Pm O O O Pm O Pm O Pm", "tags": "10000100011111010100010000011110100100011101110110011100100100010010101011121212111122212122221111112211112121212221212212112212111122222222112211111111111111111111", "positions_angstrom": [[5.273, 4.526, 9.978], [2.27, 1.735, 8.218], [4.449, 5.534, 6.02], [8.019, 7.15, 5.028], [8.524, 3.012, 6.252], [0.517, 4.498, 10.322], [5.318, 6.712, 5.28], [0.569, 9.319, 8.468], [6.514, 10.289, 7.518], [2.888, 0.754, 9.385], [4.258, 7.146, 14.287], [5.883, 8.516, 9.579], [4.747, 1.59, 14.348], [0.537, 1.004, 11.414], [6.81, 8.898, 8.335], [7.644, 8.39, 11.745], [5.598, 1.404, 5.655], [8.317, 9.089, 8.95], [6.651, 0.181, 5.92], [6.735, 7.722, 7.226], [9.37, 0.597, 7.671], [6.606, 1.832, 11.177], [8.494, 4.187, 7.365], [1.124, 5.967, 8.143], [9.398, 8.479, 6.719], [2.342, 7.92, 6.997], [1.857, 1.486, 6.63], [9.812, 3.485, 9.958], [4.302, 1.196, 10.058], [3.149, 7.263, 13.08], [7.407, 3.161, 11.787], [7.057, 4.287, 8.065], [3.764, 4.95, 12.058], [2.818, 5.676, 5.926], [5.484, 4.293, 8.41], [1.205, 5.596, 12.865], [4.62, 2.615, 6.153], [8.17, 0.663, 5.483], [8.886, 5.684, 6.949], [6.152, 8.351, 11.178], [0.924, 3.924, 15.346], [9.094, 0.877, 17.374], [1.88, 10.378, 6.398], [4.821, 5.643, 14.554], [10.193, 2.026, 10.435], [0.854, 6.043, 9.762], [4.791, 5.529, 7.616], [2.544, 6.062, 12.124], [5.655, 9.92, 11.665], [1.972, 9.331, 7.632], [1.638, 6.504, 6.677], [8.41, 3.874, 10.719], [10.056, 10.252, 11.647], [5.233, 5.236, 11.431], [9.27, 1.555, 6.348], [6.573, 7.714, 5.606], [10.152, 6.961, 10.235], [0.367, 1.914, 6.071], [4.869, 4.063, 5.42], [8.308, 2.53, 12.951], [4.868, 2.918, 7.754], [9.285, 6.987, 6.066], [3.149, 9.836, 8.624], [6.376, 4.368, 12.276], [9.59, 3.572, 8.393], [6.321, 9.27, 5.133], [5.195, 0.978, 11.368], [9.541, 9.507, 7.975], [1.876, 0.564, 10.608], [3.066, 2.214, 5.833], [2.226, 6.478, 10.583], [0.346, 6.641, 5.675], [5.46, 4.488, 18.973], [8.939, 4.646, 19.054], [5.546, 8.543, 17.384], [3.78, 0.847, 21.636], [7.265, 0.702, 19.502], [9.03, 9.938, 21.157], [5.607, 9.874, 19.049], [7.278, 7.533, 23.17], [10.542, 2.57, 16.616], [9.222, 8.67, 17.498], [8.822, 3.344, 15.842], [6.057, 9.089, 15.505], [10.779, 6.094, 21.647], [3.776, 4.72, 23.121], [9.033, 3.43, 22.744], [0.714, 8.665, 15.632], [5.531, 8.681, 22.741], [7.243, 5.921, 19.544], [2.031, 7.21, 21.355], [5.528, 1.965, 21.35], [5.53, 7.212, 21.352], [3.778, 9.971, 23.104], [7.274, 3.518, 18.646], [8.914, 10.12, 18.988], [10.824, 5.772, 19.445], [3.602, 7.706, 15.702], [9.238, 9.094, 13.943], [3.74, 3.315, 19.379], [10.778, 7.532, 23.17], [3.78, 6.094, 21.647], [3.771, 0.645, 19.546], [1.97, 4.436, 18.992], [7.318, 8.706, 19.183], [5.532, 6.009, 17.613], [7.279, 6.097, 21.644], [3.753, 1.866, 17.884], [10.784, 2.28, 23.164], [3.365, 2.045, 15.064], [9.03, 8.684, 22.742], [10.835, 0.892, 15.475], [9.035, 4.689, 21.164], [2.034, 1.964, 21.345], [2.025, 9.936, 21.157], [2.079, 2.941, 17.448], [7.282, 9.976, 23.113], [2.386, 5.596, 17.317], [5.535, 9.937, 21.158], [10.784, 4.722, 23.122], [2.158, 9.778, 19.065], [3.78, 2.277, 23.17], [3.957, 8.642, 19.295], [7.506, 10.435, 15.308], [5.525, 4.686, 21.165], [5.529, 3.43, 22.746], [10.425, 3.412, 18.505], [7.28, 4.723, 23.115], [3.772, 7.219, 17.869], [7.267, 7.192, 17.838], [9.554, 9.834, 15.768], [3.71, 5.864, 19.474], [9.028, 7.213, 21.353], [10.782, 0.845, 21.637], [7.28, 2.283, 23.166], [2.03, 8.68, 22.742], [7.28, 0.847, 21.639], [3.782, 7.53, 23.173], [10.779, 9.974, 23.112], [9.031, 1.964, 21.351], [5.398, 0.66, 17.491], [8.803, 5.852, 17.44], [2.033, 3.429, 22.743], [2.03, 4.685, 21.162], [10.833, 0.182, 19.467], [4.967, 3.411, 17.185], [1.825, 8.05, 18.188], [10.842, 6.901, 17.006], [4.554, 1.536, 12.734], [9.638, 7.414, 12.37], [8.857, 5.57, 13.489], [7.101, 2.034, 16.802], [7.248, 7.391, 15.791], [7.211, 5.081, 14.805], [5.518, 6.842, 11.452], [10.396, 3.748, 13.377], [5.456, 8.145, 13.866], [0.918, 1.818, 12.74], [2.544, 0.208, 17.32], [2.304, 10.227, 15.143], [4.739, 0.022, 14.802], [8.131, 0.055, 12.691], [5.986, 2.531, 14.756], [3.206, 4.239, 15.613]]}, "notes_on_the_results": {"known_limit": "Where our DFT code holds a lanthanide's 4f shell in the core, it uses pslibrary's PAW files with an added f projector. That projector was set by agreement with VASP, so a repeat in VASP isn't wholly independent. "}, "run_times": ["melt and quench of 2 cells with the learned potential PET-MAD, 64 runs (164 atoms): 2,072 to 5,028 s each on 4 vCPUs (AMD EPYC, Intel Xeon).", "r²SCAN relaxation in our DFT code, 128 runs (164 atoms): 156 to 1,005 s each on 16 vCPUs (AMD EPYC, Intel Xeon).", "HSE06 single point in our DFT code, 4 runs (164 atoms): 430 to 716 s each on 16 vCPUs (AMD EPYC, Intel Xeon)."]}